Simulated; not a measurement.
{"formula": "Cs2PuI2Br4", "space_group": "C2/m", "property": "magnetic ground state among collinear orders", "method": {"name": "r²SCAN+U (U = 1 eV on Pu)", "program": "dft", "known_error": "Our tests don't give its error for the magnetic order of a compound of Np or Pu, and it can choose the wrong order, or give one to a crystal that really has none."}, "notes": ["The moments are spins alone, and a site's is that within a sphere whose radius is about 0.4 of its atom's shortest bond.", "The values with spin–orbit coupling rest on a further run, with no atom moved and the spins started along c. All the others leave it out. A small change in an actinide's spin doesn't show that the coupling matters little.", "The moments on plutonium are the spins alone, without the orbital moment, which opposes the spin and is usually as large or larger. The real moments on plutonium, and their order, may be quite different, or they may vanish."], "caution": "Some of these results are doubtful; see the notes after them.", "structure": {"cell": {"a": 13.942, "b": 8.097, "c": 8.16, "beta": 124.23}, "sites": [["Cs", "4i", 0.2456, 0, 0.732], ["Pu", "2a", 0, 0, 0], ["I", "4i", 0.2606, 0, 0.2395], ["Br", "8j", 0.0128, 0.2377, 0.2542]], "relaxed_in": "r²SCAN+U (U = 1 eV on Pu)", "starting_structure": "a calculated one from the Alexandria database"}, "values": {"magnetic_order": "antiferromagnetic", "kind_of_order_is_decided_in_this_method": true, "net_moment_μB_per_formula_unit": 0.0, "site_moments_μB": {"Pu": [4.1, -4.1], "I": [0.05, -0.05], "Br": [0.04, -0.04]}, "with_spin_orbit": {"sizes_of_spin_moments_μB": {"Pu": 3.88}}, "without_it_on_the_same_k_points": {"sizes_of_spin_moments_μB": {"Pu": 4.1}}, "list_of_orders": [{"order": "the ground state's order (spins opposed in all of the Pu–Pu pairs at 8.06 Å and all at 8.16 Å)", "energy_meV_per_magnetic_atom": -3.6}, {"order": "spins opposed in all of the Pu–Pu pairs at 8.06 Å and none at 8.16 Å", "energy_meV_per_magnetic_atom": -3.0}, {"order": "spins opposed in half of the Pu–Pu pairs at 8.06 Å and all at 8.16 Å", "energy_meV_per_magnetic_atom": -2.3}, {"order": "spins opposed in half of the Pu–Pu pairs at 8.06 Å and none at 8.16 Å", "energy_meV_per_magnetic_atom": -2.0}, {"order": "parallel spins", "energy_meV_per_magnetic_atom": 0}]}, "ground_state": {"method": "r²SCAN+U", "program": "dft", "energy_above_hull_meV_per_atom": 31}, "notes_on_the_results": {"notes": ["By their coarse meshes of k-points, the list's energies can be several meV off.", "The crystal's relaxation began in space group I4/mmm with 9 atoms in the primitive cell, and didn't keep that symmetry.", "Spins are opposed in all of the Pu–Pu pairs at 8.06 Å and in none at 8.10 Å. With its spins parallel, the net moment is 4.00 μB per formula unit, which counts the spin outside the spheres too.", "This is the lowest state found from six collinear starts. The list's distances and energies, per Pu, are from rougher runs with fewer k-points, on the structure relaxed from parallel spins. With the full k-points, and relaxed only where that promised a gain, this state lies 2.9 meV per Pu below parallel spins. Relaxing this order promised next to no gain, so its structure is the one to which the parallel start relaxed. The list leaves out further states, from −0.1 up.", "The electrons with a U may settle in several states, and this is the lowest that a search found in this cell. The orbitals with a U have less symmetry than the starting structure, and the atoms were free to follow. An order of f orbitals can distort a crystal far more here than it really does. A run that starts from free atoms' orbitals, with high parallel spins, ends instead in another insulating state. That lies 25 meV per atom above the lowest state that a search of the orbitals finds, with both on a starting guess that a learned potential had relaxed and DFT hadn't."]}}